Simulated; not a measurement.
{"formula": "Fr2VCl6", "space_group": "I4/mmm", "property": "lattice thermal conductivity", "of": {"temperature_K": 600}, "method": {"name": "the phonons' Boltzmann equation with three-phonon, four-phonon and isotope scattering but none by spins, and wave-like tunnelling between branches, on forces from r²SCAN+U+rVV10", "program": "The DFT code, phono3py 4.13 and FourPhonon 1.3, with our own scripts for the force constants", "known_error": "In our tests near 300 K, some in PBEsol, crystals that were too anharmonic for this method or had imaginary modes came out at 0.3 to 4 times the measured value."}, "notes": ["The crystal is taken as perfectly ordered, and any mixing of its elements on one kind of site, as in a solid solution, would usually lower the conductivity, and greatly if their masses differ widely.", "An element's sites are numbered in the order in which the structure lists them.", "Fr is taken as one isotope, and the defects that radioactive decay leaves in a real crystal, which lower its conductivity, are left out.", "Wavevectors q are in the reciprocal axes of the conventional cell.", "The vibrations are calculated without spin–orbit coupling, which can shift them with such heavy atoms.", "The remaining notes are on the crystal's structure and ground state.", "Nearly all the compounds of Fr from which the hull is built are copies of like elements' compounds, so a missing competing phase is likelier than usual.", "In our tests on five chlorides and bromides, the gap in r²SCAN with a U was up to 1.5 eV too narrow.", "r²SCAN+U+rVV10 can choose the wrong magnetic order, or give one to a crystal that really has none.", "A U can give moments to a compound with one d electron that really has none, as it does the metal SrVO₃, and VO₂, whose ions really pair.", "With a U, an order of the d orbitals can distort a crystal far more than it really does."], "caution": "Some of these results are doubtful; see the notes after them.", "structure": {"cell": {"a": 7.224, "c": 10.401}, "sites": [["Fr", "4d", 0, 0.5, 0.25], ["V", "2a", 0, 0, 0], ["Cl", "4e", 0, 0, 0.2252], ["Cl", "8h", 0.2268, 0.2268, 0]], "relaxed_in": "r²SCAN+U+rVV10 (U = 1 eV on V)", "starting_structure": "a guess, made by putting other elements into another crystal's structure, with its cell estimated from like compounds, by learned potentials and a fit to DFT's volumes"}, "values": {"conductivity_W_per_m_K": null}, "ground_state": {"method": "r²SCAN+U+rVV10", "program": "dft", "energy_above_hull_meV_per_atom": 0, "magnetic_order": "ferromagnetic", "kind_of_order_is_decided_in_this_method": false}, "notes_on_the_results": {"notes": ["The conductivity isn't settled, since in displacements as large as thermal motion's at 600 K the cubic forces are 35.0% of the harmonic ones, and we trust force constants of the lattice at rest only up to 30%. The fitted force constants give no imaginary phonon.", "Its phonons' widths are on average 15.7% of their frequencies, counting none as over 100%, where we trust this perturbation theory only up to 8%. Without four-phonon scattering, whose calculated rates are unsure once they are so high, the mean width would be 10.3%. The solution itself came to 0.49 W/(m K), as a mean over directions. That and the figures below may be far off, and count as no values. In our tests, crystals that were too anharmonic mostly came out at 0.4 to 0.9 times their measured conductivities, but CuI at 4 times. The force constants were fitted to the forces in 86 randomly displaced supercells, with Born charges found by perturbation theory with PBEsol+U, on the crystal as relaxed in that, with a U of 2.4 eV on V.", "By direction, the solution came to 0.51 W/(m K) in the plane of a and b, and 0.47 along c.", "The forces are those of the ferromagnetic state that was calculated, at 0 K. Its spins or orbitals then have less symmetry than the crystal, so the fit averages the force constants over their domains, and misses the harmonic forces by 6.7%. Heat that the spins carry is left out, and so is their scattering of phonons. That scattering would lower the lattice's part, above all where the spins are disordered. In our test at 300 K, MnF₂, MnO and MnTe, and NiO and Fe₂O₃ with a U, came out at 0.7 to 1.4 times their measured conductivities, but Cr₂O₃ at 3.4 times.", "The heat capacity is 1.35 MJ/(m³ K). In displacements as large as classical thermal motion's, the cubic forces are 35% of the harmonic ones. The strongest bonds set that figure, which says little of a loosely held atom. Over all the modes, most of which carry little heat, the phonons' widths are on average 15.7% of their frequencies, and would be 10.3% without four-phonon scattering. Four-phonon collisions make 28% of the scattering of those that carry the heat.", "Half of the heat is carried by phonons below 24 cm⁻¹, and nine tenths below 43, in a spectrum that reaches 365 and whose widest gap runs from 236 to 307. Half is carried by free paths of over 9.0 nm, in modes that hold 1.3% of the heat capacity. Half is carried by phonons that are faster than 1.4 km/s, and half by those that live longer than 6.1 ps. These medians follow whichever modes still carry the heat, so more scattering can raise them.", "By frequency, in steps of 25 cm⁻¹ from zero, the shares of the heat are 52, 39, 2, 1, 0, 0, 0, 1 and 2%, with 4% above 225. By branch, counted from the lowest at each wavevector, the first 6 carry 29, 28, 33, 0, 0 and 2%, and the other 21 together 7%.", "These are the 8 modes with the largest shares of the heat on this mesh of 1,134 wavevectors, each with its number of equivalent wavevectors, its frequency, speed and lifetime, and their joint share: branch 3 at q = (1/9, 0, 0), ×4, 13 cm⁻¹, 2.4 km/s, 32 ps, 5.1%; branch 3 at q = (1/9, 0, 1/7), ×8, 17 cm⁻¹, 2.5 km/s, 15 ps, 4.2%; branch 3 at q = (1/9, 1/9, 0), ×4, 16 cm⁻¹, 2.2 km/s, 25 ps, 2.8%; branch 3 at q = (0, 0, 1/7), ×2, 9 cm⁻¹, 2.1 km/s, 45 ps, 2.2%; branch 3 at q = (2/9, 1/9, 1/7), ×16, 29 cm⁻¹, 2.2 km/s, 5.9 ps, 1.9%; branch 3 at q = (1/9, 1/9, 1/7), ×8, 20 cm⁻¹, 2.3 km/s, 9.1 ps, 1.9%; branch 3 at q = (2/9, 1/9, 0), ×8, 26 cm⁻¹, 2.1 km/s, 9.7 ps, 1.6%; branch 1 at q = (1/9, 0, 0), ×4, 5 cm⁻¹, 0.96 km/s, 53 ps, 1.4%. The modes nearest Γ also stand for the longer waves that the mesh misses, so their shares, and those of the lowest frequencies, depend on the mesh. The four-phonon rates are sampled at random, so the lifetime and share of a mode that is scattered mostly that way can be far off.", "It would be 36% higher without four-phonon scattering, the same with one isotope of each element, and 1% lower by relaxation times, which treat every collision as resisting the flow. Tunnelling between modes gives 25% of it, or 0.12 W/(m K), which is left out of the shares of the heat above. Our own correction for the longest sound waves, which phono3py's mesh samples poorly, gives 7% of the conductivity. In grains of 100 nm, whose walls scatter every phonon, it is 0.44 W/(m K), or 90% as much. That includes 0.12 W/(m K) of tunnelling, which was calculated again with the walls' scattering added to the modes' widths. Of the heat in those grains, tunnelling aside, half is carried below 25 cm⁻¹ and nine tenths below 50, and the lowest three branches carry 88%. With tunnelling, the conductivity within such a grain is 0.45 W/(m K) along a, 0.45 along b and 0.42 along c. Tunnelling isn't calculated again for the mean values without four-phonon scattering and with one isotope of each element, but is held at 0.12 W/(m K).", "By the fitted force constants, the lowest optical mode at Γ is 45 cm⁻¹, moving the atoms mostly along c, with 99% of its kinetic energy on Fr; and the lowest mode of the waves that double the cell, at q = (1/2, 0, 1/2), is 25 cm⁻¹, moving the atoms mostly perpendicular to c, with 66% of its kinetic energy on Fr and 26% on Cl (16% on Cl2 and 10% on Cl1). Under 40 cm⁻¹ the fit can be off by tens of cm⁻¹, and can hide a weak instability. A mode can be low because its atoms are heavy, so these shares needn't show which atom is held most loosely.", "At 600 K its phonons are strongly damped. Heat then also shifts their frequencies, which is left out, and can change the value by a third or more.", "A separate calculation of its harmonic spectrum, by frozen waves, found no imaginary mode at its own wavevectors.", "The remaining notes are on the crystal's structure and ground state.", "The crystal's relaxation began in space group Fm-3m with 9 atoms in the primitive cell, and didn't keep that symmetry.", "The magnetic order is undecided, since the lowest states are too close to rank with confidence. The spins lie 7.2 Å or more apart and hardly couple, so they would be paramagnetic at all but the lowest temperatures.", "The gap depends on the order: in r²SCAN+U+rVV10 and on the same k-points, another state, with opposed spins and no net moment, has a gap that is 0.20 eV wider."]}, "run_times": {"this_property": ["Drawing of randomly displaced supercells: 2 s on 4 vCPUs (Intel Xeon).", "r²SCAN+U+rVV10 single point, 37 runs (spin-polarised): from 1.8 min (27 atoms, 9 k-points) to 27 min (27 atoms, 32 k-points) on 16 vCPUs, summing to 7.6 h.", "r²SCAN+U+rVV10 single point, 53 runs (spin-polarised): from 7.3 min (36 atoms, 24 k-points) to 46 min (45 atoms, 24 k-points) on 32 vCPUs, summing to 13 h.", "r²SCAN+U+rVV10 single point, with its SCF unconverged, 53 runs (spin-polarised): from 8.7 min (36 atoms, 16 k-points) to 28 min (45 atoms, 16 k-points) on 16 vCPUs, summing to 14 h.", "PBEsol+U single point, 4 runs (9 atoms, spin-polarised): from 4 s (3×3×3 k-mesh, light settings) to 15 s (48 k-points) on 4 vCPUs (AMD EPYC), summing to 31 s.", "PBEsol+U search for the lowest filling of the orbitals, 2 runs (9 atoms, 2×2×2 k-mesh, spin-polarised, light settings): 3 to 36 s each on 4 vCPUs (AMD EPYC).", "PBEsol+U relaxation (9 atoms, 48 k-points, spin-polarised, 8 steps): 45 s on 4 vCPUs (AMD EPYC).", "PBEsol+U relaxation (9 atoms, 5×5×5 k-mesh, spin-polarised, 2 steps): 9 s on 16 vCPUs (AMD EPYC).", "PBEsol+U single point with band energies (9 atoms, 5×5×5 k-mesh, bands at 64 k-points, spin-polarised): 8 s on 16 vCPUs (AMD EPYC).", "PBEsol+U single point with band energies (9 atoms, 5×5×5 k-mesh, bands at 15 k-points, spin-polarised): 15 s on 4 vCPUs (AMD EPYC).", "PBEsol+U DFPT permittivity and Born charges with their ground state (9 atoms, 72 k-points, 288-point k-mesh for the field's response in a reduced basis, 800-point k-mesh for the sum of the electric susceptibility, spin-polarised): 1.9 min on 16 vCPUs (AMD EPYC).", "phono3py and FourPhonon, phonon Boltzmann transport with three-phonon scattering and randomly sampled four-phonon processes, after a fit of force constants to given forces (9 atoms, 1,134 three-phonon q-points): 2.3 min on 16 vCPUs (AMD EPYC).", "Together these used 761 vCPU-hours."]}}